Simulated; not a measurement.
{"formula": "Rh2CoAl", "space_group": "P4/mmm", "property": "plasma frequency and Fermi velocity", "method": {"name": "r²SCAN", "program": "The DFT code and BoltzTraP2 26.3.1", "known_error": "In our tests on 28 metals, its plasma frequencies missed the measured ones by 13% in the median and were mostly too high, most of all in the magnets Fe and FeSn, at 1.7 and 2.6 times the measured."}, "notes": ["BoltzTraP2 interpolated the bands from 354 irreducible k-points. The sums over the Fermi surface are at 300 K, without spin–orbit coupling. The plasma frequency is Drude's, unscreened. All electrons are taken to have one mean free path λ, which isn't calculated. Correlations that make electrons heavier are left out.", "These are the figures of the magnetic order that is given, and can change much with that order.", "The remaining notes are on the crystal's structure and ground state.", "r²SCAN puts the magnetic metals Cr, Fe and Co too low in energy beside many of their compounds, so one that has been made can seem unstable, most of all where that element is among its competing phases.", "r²SCAN can give a metal moments that are too large, or that the real one lacks, and can choose the wrong order."], "structure": {"cell": {"a": 2.922, "c": 6.1}, "sites": [["Rh", "2g", 0, 0, 0.2554], ["Co", "1c", 0.5, 0.5, 0], ["Al", "1d", 0.5, 0.5, 0.5]], "relaxed_in": "r²SCAN", "starting_structure": "a calculated one from the Alexandria database"}, "values": {"plasma_frequency_eV": 4.8, "rms_fermi_velocity_1e5_m_per_s": 4.61, "resistivity_times_mean_free_path_1e-16_ohm_m2": 12.4, "lowest_plasma_frequency_eV": 4.04, "highest_plasma_frequency_eV": 5.14, "resistivity_times_mean_free_path_along_best_axis_1e-16_ohm_m2": 10.1, "resistivity_times_mean_free_path_along_worst_axis_1e-16_ohm_m2": 22.6, "spin_polarisation_of_current_percent": 38}, "ground_state": {"method": "r²SCAN", "program": "dft", "energy_above_hull_meV_per_atom": 50, "magnetic_order": "ferromagnetic"}, "notes_on_the_results": {"notes": ["The plasma frequency is 5.14 eV in the ab plane and 4.04 along c, with a root mean square of 4.80.", "The resistivity times λ is 10.1 × 10⁻¹⁶ Ω m² in the ab plane and 22.6 along c, with a harmonic mean of 12.4.", "The mean plasma frequency is 3.98 eV for the majority spin and 2.68 eV for the minority spin, which add in squares. In these sums the two spins have 0.08 and 0.46 states per eV and atom, with root-mean-square velocities of 10.2 and 2.78 × 10⁵ m/s. With one relaxation time, the current's spin polarisation is 38%, in favour of the majority spin."]}, "run_times": {"this_property": ["r²SCAN single point with band energies, 3 runs (4 atoms, 4,046 k-points, spin-polarised): from 13 s (bands at 140 k-points) to 23 s (bands at 354 k-points) on 16 vCPUs (Intel Xeon), summing to 52 s.", "BoltzTraP2, band interpolation and Boltzmann transport, 2 runs (4 atoms, 11 bands): 17 s (140 irreducible k-points) and 20 s (354 irreducible k-points) on 4 vCPUs (AMD EPYC).", "Together these used 16 vCPU-minutes."]}}